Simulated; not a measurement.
{"formula": "BiUSe4", "space_group": "C2/m", "property": "refractive index and optical absorption", "method": {"name": "r²SCAN+rVV10 by independent particles, moved to HSE06's gap, without excitons, local fields, phonons or spin–orbit coupling", "program": "dft", "known_error": "We have no test on magnets, and in our tests on 54 other crystals with direct gaps over 1.2 eV, it missed the refractive index measured below the gap by 3% on average."}, "notes": ["Spin–orbit coupling, which is left out, splits a partly filled f shell, and may change the gap and this spectrum markedly.", "The onsets share the error of HSE06's gap. We have no test on such magnets, and in our tests on four magnetic dioxides of actinides HSE06 missed the measured gap by 0.3 eV on average.", "The remaining notes are on the crystal's structure and ground state.", "A partly filled 5f shell has several states in r²SCAN, and a calculation can end in one that is up to 0.1 eV per atom above the lowest, with another gap and another ranking of the magnetic orders.", "The ground state's moments on uranium are the spins alone, without the orbital moments that spin–orbit coupling brings. The real moments on uranium, and their order, may be quite different, or they may vanish.", "r²SCAN puts the filled 5f levels of uranium too high and the empty ones too low, so the real gap may be much wider than r²SCAN's.", "With spin–orbit coupling a gap in r²SCAN+rVV10 is usually too narrow, so it needn't be nearer the real one than the gap without.", "r²SCAN+rVV10 can choose the wrong magnetic order, or give one to a crystal that really has none."], "caution": "Some of these results are doubtful; see the notes after them.", "values": {"refractive_index_at_long_wavelengths": 3.04, "electronic_permittivity": 9.24, "refractive_index_at_589_nm": 3.66, "refractive_index_at_589_nm_by_polarisation": {"nearly perpendicular to the bc plane": 3.13, "at 9° from c": 3.86, "nearly perpendicular to the ac plane": 3.95}, "birefringence_at_long_wavelengths": 0.551, "birefringence_at_589_nm": 0.822, "abbe_number": null, "onset_of_direct_absorption_at_1_per_μm_eV": 1.82, "onset_above_band_gap_eV": 0.15, "onset_of_direct_absorption_at_10_per_μm_eV": 2.43, "direct_absorption_at_589_nm_per_μm": 5.6, "efficiency_of_an_ideal_solar_cell_0.5_μm_thick_by_direct_absorption_percent": 24.1}, "structure": {"cell": {"a": 12.483, "b": 4.157, "c": 7.137, "beta": 101.04}, "sites": [["Bi", "2a", 0, 0, 0], ["U", "2d", 0, 0.5, 0.5], ["Se", "4i", 0.1241, 0, 0.3915], ["Se", "4i", 0.3718, 0, 0.1454]], "relaxed_in": "r²SCAN+rVV10", "starting_structure": "a calculated one from the Alexandria database"}, "ground_state": {"method": "r²SCAN+rVV10", "program": "dft", "energy_above_hull_meV_per_atom": 45, "magnetic_order": "antiferromagnetic"}, "notes_on_the_results": {"notes": ["Every transition is moved up by 0.64 eV, which makes the least direct gap 1.74 eV, as in HSE06. The band gap in HSE06 is 1.68 eV, and without phonons nothing is absorbed between the two.", "The transition across r²SCAN+rVV10's least direct gap is forbidden or nearly so: its Kane energy 2|p|²/m is under 0.01 eV. The first transition at that point whose mean Kane energy is 1 eV or more lies 2.64 eV higher.", "Some polarisation reaches 1 per μm at 1.79 eV, and at 1.93 eV all of them do, a spread of 0.14 eV. The first polarisation lies nearly perpendicular to the ab plane and the last nearly perpendicular to the ac plane, 86° apart.", "Up to 9 eV, the mean ε₂, smoothed by 0.1 eV, has peaks of 8.2 at 2.7 eV and 17 at 4.2 eV.", "Light of 589 nm lies above the direct gap, so the index there is the real part of a complex one, which we haven't tested and which can change fast with the wavelength. The mean index rises by 0.4720 from 656 to 486 nm, for an Abbe number of 5.6, which doesn't count, since the crystal absorbs at or near those wavelengths.", "Sunlight (AM1.5G) offers 23.1 mA/cm² above the band gap of 1.68 eV, of which a film 500 nm thick on a mirror, with no reflection at its front, absorbs 19.0 by direct transitions. With only the radiative loss of a perfect absorber with that gap, a film's efficiency would be 24.1%.", "In a magnet one shift for all transitions is crude, and those within an ion's own shell, which colour many such crystals, are missing. Local fields would lower the index and the absorption most for light polarised perpendicular to its layers. In our tests on four layered semiconductors, that index less the one within the layers was 0.2 to 0.6 too high, so a large birefringence may be half the real one, and a small one many times too small or of the wrong sign. With Bi and uranium, spin–orbit coupling could lower the edge by anything from almost nothing to about 1.2 eV, and no value from this spectrum is corrected for that. If p, d or f levels of Bi and uranium form a band edge, spin–orbit coupling mixes them, which can brighten a weak or forbidden transition, though not one that parity forbids, and can shrink the spread between polarisations. r²SCAN+rVV10 misplaces the f levels of uranium, so the transitions from or to them are unreliable."]}, "run_times": {"this_property": ["HSE06 single point with band energies, 2 runs (12 atoms, 24 k-points, bands at 4 k-points, spin-polarised): 11 to 15 min each on 16 vCPUs (Intel Xeon).", "PBEsol+U single point, 2 runs (12 atoms, 12 k-points, spin-polarised): 12 to 32 s each on 4 vCPUs (AMD EPYC).", "PBEsol+U search for the lowest filling of the orbitals (12 atoms, 12 k-points, spin-polarised, light settings): 47 s on 4 vCPUs (AMD EPYC).", "r²SCAN+rVV10 single point with independent-particle optics, 2 runs (12 atoms, 144 k-points, spin-polarised): 2.5 min (1 k-point for the optics, 44 empty bands) and 41 min (88 empty bands, k·p interpolation between the k-points) on 16 vCPUs (Intel Xeon).", "Together these used 19 vCPU-hours."]}}